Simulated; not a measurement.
{"formula": "RbAgYCl5", "space_group": "C2/c", "property": "relaxed structure and formation energy", "method": {"name": "r²SCAN+rVV10", "program": "dft"}, "notes": ["The hull is built from a list of measured and predicted phases of these elements, in the same method. Most of those were relaxed by a learned potential and then loosely by DFT, which in a few left the potential's cell as it was.", "In our tests the cohesive energies of 22 transition metals missed by 0.4 eV per atom on average, and a compound carries its elements' errors in proportion.", "A label such as Cl1 counts that element's sites, in the structure's order.", "The formation energy is relative to bcc Rb, fcc Ag, hcp Y (ferromagnetic in r²SCAN+rVV10, unlike the real metal; the moments lower that metal by about 40 meV per Y atom) and Cl₂ molecules.", "Our list of phases has no other structure of this formula, so none was compared.", "r²SCAN+rVV10 puts Cu's and Ag's filled d levels too high, so such a compound's gap is typically 1 to 2 eV too narrow, and can close."], "values": {"formation_energy_eV_per_atom": -2.087, "energy_above_hull_meV_per_atom": 52, "cohesive_energy_eV_per_atom": 3.95, "band_gap_eV": 3.83, "gap_is_direct": true, "least_direct_gap_eV": 3.83, "density_g_per_cm3": 3.21, "volume_Å3_per_atom": 29.69, "magnetic_order": "none", "dimensions_of_bonding": 3, "is_polar": false, "nearest_neighbours_Å": {"Ag–Cl": 2.57, "Y–Cl": 2.61, "Rb–Cl": 3.21}, "neighbours": {"Rb": "9 Cl at 3.21 to 3.80 Å and 1 Ag at 3.80 Å", "Ag": "4 Cl (2 at 2.57 and 2 at 2.58 Å) [AgCl₄, with angles of 96, 99, 120 and 123°]", "Y": "6 Cl (2 at 2.61 and 4 at 2.64 Å) [YCl₆ octahedron, angles 84 to 96°]", "Cl1": "2 Y at 2.64 Å (134° apart) and 1 Rb at 3.29 Å", "Cl2": "1 Ag at 2.58 Å, 1 Y at 2.61 Å and 2 Rb at 3.21 and 3.80 Å", "Cl3": "1 Ag at 2.57 Å, 1 Y at 2.64 Å and 2 Rb at 3.37 and 3.72 Å"}, "lowest_mixture_of_other_formulas": [{"formula": "RbY2Cl7", "space_group": "Pnma", "share_of_atoms": 0.417, "formation_energy_eV_per_atom": -2.672, "structure_is_from": "the Materials Project"}, {"formula": "Rb2YCl5", "space_group": "Pnma", "share_of_atoms": 0.333, "formation_energy_eV_per_atom": -2.575, "structure_is_from": "Alexandria"}, {"formula": "AgCl", "space_group": "Fm-3m", "share_of_atoms": 0.25, "formation_energy_eV_per_atom": -0.673, "structure_is_from": "the Materials Project"}], "energy_above_that_mixture_meV_per_atom": 52}, "structure": {"cell": {"a": 8.397, "b": 12.136, "c": 9.745, "beta": 106.89}, "sites": [["Rb", "4e", 0, 0.3557, 0.25], ["Ag", "4e", 0, 0.669, 0.25], ["Y", "4a", 0, 0, 0], ["Cl", "4e", 0, 0.0847, 0.25], ["Cl", "8f", 0.1128, 0.1938, 0.5991], ["Cl", "8f", 0.1897, 0.4364, 0.9643]], "relaxed_in": "r²SCAN+rVV10", "before_relaxation": {"source": "a calculated one from the Alexandria database", "space_group": "C2/c", "cell": {"a": 8.904, "b": 12.538, "c": 10.197, "beta": 111.36}, "sites": [["Rb", "4e", 0, 0.3403, 0.25], ["Ag", "4e", 0, 0.6885, 0.25], ["Y", "4a", 0, 0, 0], ["Cl", "4e", 0, 0.067, 0.25], ["Cl", "8f", 0.1007, 0.1953, 0.5886], ["Cl", "8f", 0.1952, 0.4439, 0.9336]]}}, "notes_on_the_results": {"notes": ["DFT reaches this structure both by itself and after a learned potential has taken the relaxation's first steps. No distortion of lower symmetry was looked for, except any that an order of spins or orbitals brings, so the crystal may be unstable against one.", "Through its 4 Cl, Ag shares corners with 4 Y. Through its 6 Cl, Y shares corners with 4 Ag and 2 Y (Y–Cl–Y 134°). That count leaves out Rb.", "No moments survive from a start with parallel spins.", "The band gap is direct, at Γ."], "on_the_method": {"known_error": "On compounds with a large volume per atom in our tests, it missed measured formation enthalpies by 0.06 eV per atom and volumes by 1.7% on average. Its competing phases and elements may have used any of our builds. Put on one zero, their energies agreed within 0.13 meV per atom in nine of ten, but about one magnetic run in fifty ended in another state."}}, "run_times": {"relaxation_and_ground_state": ["The learned potential PET-MAD, first guess at the structure, which DFT may not use (16 atoms): 9 s on 4 vCPUs (AMD EPYC).", "r²SCAN+rVV10 single point, 3 runs (16 atoms): from 7 s (3×3×3 k-mesh, spin-polarised) to 15 s (100 k-points) on 16 vCPUs, summing to 32 s.", "r²SCAN+rVV10 relaxation, 3 runs (16 atoms): from 5 s (18 k-points, 2 steps) to 19 s (3×3×3 k-mesh, 7 steps) on 16 vCPUs, summing to 36 s.", "r²SCAN+rVV10 single point with band energies (16 atoms, 3×3×3 k-mesh, bands at 55 k-points): 18 s on 16 vCPUs (Intel Xeon).", "r²SCAN+rVV10 single point with band energies (16 atoms, 3×3×3 k-mesh, bands at 5 k-points): 18 s on 4 vCPUs (Intel Xeon).", "Together these used 25 vCPU-minutes."]}}